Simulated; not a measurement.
{"formula": "TiCo4Ga3", "space_group": "I4/mmm", "property": "magnetic moments under pressure", "method": {"name": "r²SCAN, from cells of slightly less and more volume with the shape and atoms relaxed, at 0 K", "program": "dft", "known_error": "In our tests of r²SCAN on three strongly magnetic metals, the net moment's fall with pressure was within 12% of the measured one in two of them, but three times too small in YFe₂, and in 29 crystals whose d ln m/d ln V was 1 or more, another meta-GGA found no magnetic order in half, and typically differed by a factor of two in the rest."}, "notes": ["The remaining notes are on the crystal's structure and ground state.", "r²SCAN puts the magnetic metals Cr, Fe and Co too low in energy beside many of their compounds, so one that has been made can seem unstable, most of all where that element is among its competing phases.", "r²SCAN can give a metal moments that are too large, or that the real one lacks, and can choose the wrong order."], "values": {"log_moment_slope_with_log_volume": 2.16, "hydrostatic_bulk_modulus_GPa": 177}, "structure": {"cell": {"a": 4.118, "c": 11.312}, "sites": [["Ti", "2a", 0, 0, 0], ["Co", "8g", 0, 0.5, 0.1271], ["Ga", "2b", 0, 0, 0.5], ["Ga", "4e", 0, 0, 0.2494]], "relaxed_in": "r²SCAN", "starting_structure": "a calculated one from the Alexandria database"}, "ground_state": {"method": "r²SCAN", "program": "dft", "energy_above_hull_meV_per_atom": 5, "magnetic_order": "antiferromagnetic"}, "notes_on_the_results": {"notes": ["With 2% less and more volume (steps of 0.02 in ln V), and the shape and atoms relaxed, in the same magnetic order, the pressure changes by +3.73 and −3.37 GPa, which is a bulk modulus of 177 GPa. Each 1% of volume changes a by 0.34% and c by 0.31%.", "The integral of the spin density's size, which is 0.56 μB per atom, changes by −4.23% when squeezed and by +4.41% when stretched, so d ln m/d ln V is 2.16."]}, "run_times": {"this_property": ["r²SCAN relaxation in a fixed cell, 5 runs (8 atoms, 864 k-points, spin-polarised): from 16 s (3 steps) to 22 s (2 steps) on 16 vCPUs (AMD EPYC), summing to 96 s."]}}